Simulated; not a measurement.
{"formula": "Nb4Rh5Zn", "space_group": "P4/mmm", "property": "optical response and colour of a metal", "method": {"name": "r²SCAN", "program": "dft", "known_error": "In our tests on 21 metals, its reflectance near 633 nm missed the measured one by 4 percentage points in the median, but by 19 to 28 in copper, TiN and AuAl₂, and in an earlier test by 38 in VN."}, "notes": ["The spectrum is that of independent particles, without local fields or spin–orbit coupling. The free electrons' damping isn't calculated, but taken as 0.1 eV. The transitions between bands are smeared by 0.1 eV, and their lifetimes, which would smooth peaks and dips, are left out.", "A reflectance is a flat surface's at normal incidence, and the colour is that of its mirror reflection in daylight. They and ε are means over polarisations. The film is free-standing and has that mean ε, and the sunlight is AM1.5G. The sphere is far smaller than the wavelength, and a value for a range is a mean over photon energy.", "The lowest plasmon is taken as the first energy at which ε₁ rises through zero with an ε₂ under 2, or under 5 if that zero is sharp. The strongest peak of energy loss can lie far higher. Over 8 eV ε₁ often grazes zero, so the plasmon can be many eV wide, and another zero could have counted. Its energy hasn't been tested against measurement."], "structure": {"cell": {"a": 2.871, "c": 18.423}, "sites": [["Nb", "2g", 0, 0, 0.1036], ["Nb", "2g", 0, 0, 0.3115], ["Rh", "1c", 0.5, 0.5, 0], ["Rh", "2h", 0.5, 0.5, 0.2073], ["Rh", "2h", 0.5, 0.5, 0.4112], ["Zn", "1b", 0, 0, 0.5]], "relaxed_in": "r²SCAN", "starting_structure": "a calculated one from the Alexandria database"}, "values": {"unscreened_plasma_energy_of_free_electrons_eV": 6.44, "least_unscreened_plasma_energy_over_polarisations_eV": 5.76, "polarisation_of_plasmon_and_onset": "across c", "lowest_plasmon_eV": 10.22, "interband_onset_eV": null, "reflectance_percent": {"450 nm": 59, "550 nm": 63, "633 nm": 62, "650 nm": 62}, "permittivity_at_633_nm": {"ε1": -1.5, "ε2": 34}, "interband_ε2": {"0.5 eV": 78, "0.75 eV": 35, "1 eV": 23, "1.25 eV": 18, "1.5 eV": 22, "2 eV": 33, "3 eV": 18, "5 eV": 14}, "plasmonic_quality_−ε1/ε2_at_633_nm": 0.04, "colour_CIELAB": {"L*": 83, "a*": -1, "b*": 3, "C*": 4}, "sunlight_absorbed_by_an_opaque_piece_percent": 34, "daylight_through_a_10_nm_film_percent": 14, "width_of_hyperbolic_range_eV": 0.0, "absorption_of_a_small_sphere_in_water_um2_per_um3": {"400 to 700 nm": 11, "700 to 1350 nm": 4.8}, "mean_interband_ε2_from_800_to_2500_nm": 30}, "ground_state": {"method": "r²SCAN", "program": "dft", "energy_above_hull_meV_per_atom": 44, "magnetic_order": "none"}, "notes_on_the_results": {"notes": ["The free electrons' plasma energy is 6.44 eV (6.7 across c and 5.8 along c). The plasmon is given for light polarised across c, where the crystal conducts best. That polarisation's ε₁ first rises through zero at 1.44 eV, but with an ε₂ of 23 that is too damped to count as a plasmon. The lowest zero that is sharp, or has little loss, is the plasmon at 10.22 eV.", "Up to 8 eV, the mean ε₂ of the transitions between bands has a local peak of 34 at 1.9 eV. For light polarised across c, the ε₂ of the transitions between bands is already over 1 at 0.3 eV, the lowest energy that is looked at, so no onset is given. A clear window, in which it stays under 1 just above the plasmon, is looked for only where the plasmon lies under 5 eV.", "At 633 nm, depending on the polarisation, it reflects 64% across c and 60% along c, a contrast of 4 points.", "Between 0.5 and 5 eV, a small sphere of it in water absorbs with its most prominent peak at 1.40 eV, where its cross-section for each volume is 7.4 μm² per μm³ and ε is −3.5 + 17i for the polarisation that absorbs most. By 5 eV that cross-section has risen further, to 38. The sphere's plasmon needs ε₁ near −3.5 and a small ε₂.", "From 2.92 eV to 3.75 eV, ε₁ is negative for one polarisation and positive for another, and that is the widest of several such stretches. But to count as hyperbolic it has to be larger in size than ε₂ in both, and no such range is 0.05 eV wide. Within that stretch it comes nearest at 3.40 eV, where ε is −5.8 + 17i across c and 4.4 + 16i along c."]}, "run_times": {"this_property": ["r²SCAN single point with independent-particle optics (10 atoms, 484 k-points, 242-point k-mesh for the optics, 171 bands, k·p interpolation between the k-points): 76 s on 4 vCPUs (AMD EPYC)."]}}